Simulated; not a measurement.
{"material": "amorphous Al₂O₃ on monolayer MoTe₂", "family": "amorphous insulators on monolayer channels", "design": {"channel": "MoTe2", "host": "Al", "guest": null, "share": 0.2, "nitrogen": 0}, "what": "one periodic stack of amorphous Al₂O₃ and monolayer MoTe₂, with two interfaces", "formula": "Al68Mo12H8O106Te24", "method": "A stack is periodic, with one perfect trigonal prismatic sheet of 12 formula units between the two faces of a film of the insulator. The film was melted and quenched alone by the learned potential PET-MAD, with every mass set to 25 u, and four hydrogens on each face, which extra anions balance (two H₂O in an oxide). Restraints kept it within 21 Å, the anions apart, and each hydrogen on an anion near its face. That potential, with D3's dispersion, laid the sheet on the film and set the stack's height. Then r²SCAN+rVV10 relaxed its atoms for up to about eight steps at Γ, and r²SCAN at one other k-point lined up the sheet and the film's middle by the potentials at their atoms. The insulator's edges are medians over 6 cells of the glass alone, which PET-MAD quenched and r²SCAN relaxed. They are from PBE0 with 1/ε∞ of exact exchange, in one snapshot of PET-MAD's zero-point and 300 K vibrations. The sheet is cut from the 2H crystal, as r²SCAN+rVV10 relaxes that. Its edges are the free sheet's in HSE06, each moved as spin–orbit coupling moves r²SCAN's. The code is our DFT code, but for the crystal, the spin–orbit shifts and the glass's ε∞, which are VASP's.", "check_against_measurements": {"summary": "This method failed its check, against 20 barriers for holes by photoemission on MoS₂ and WS₂ of one or more layers. A change of insulator was 1.31 eV off (root mean square), where 0.5 was allowed and predicting no change gives 1.28. The values were 1.0 eV off, and the worst, one each of TiO₂ and ZnO, 2.5 eV. Three changes of channel on silica were 0.95 eV off, against 0.57. Six conduction edges by internal photoemission were from 0.4 eV too low to 1.4 eV too high. These figures are from before hydrogen was tethered to the anions in the melt. The channel's gap, which the barrier for electrons subtracts, is unchecked, as are the density, the permittivity and the bonds.", "properties": {}}, "caveats": ["The barriers rest on the dipoles of the film's faces, which the potential and the assumed amount of hydrogen set, and the standard errors leave that out. The potential feels no long-range field, and nothing keeps a film unpolarised. So a stack's barriers are for the film's middle, between faces whose own can differ by 2 eV. An insulator that is grown on a sheet may meet it quite differently, and its screening of the sheet's gap isn't included.", "A stack has a gap if r²SCAN gives it over 0.3 eV at its one k-point. The others are averaged in, and the mean is unsound if they are the majority.", "By our own rule, a cell is partly crystallised if its cations' strongest Bragg peak is over half a perfect crystal's. Glassy ones have 0.15 to 0.4 of it, and some lie between.", "The hybrid's gaps of these glasses can miss those of real films by about 2 eV either way. Silica's is 9.9 eV against a measured 8.9 (Afanas'ev and Stesmans, 2000).", "The quick quench leaves defects in some films, such as molecules of water, or silicon with under four anions."], "this_stack": {"electron_barrier_ev": 1.477, "hole_barrier_ev": 4.4, "r2scan_gap_at_one_k_point_ev": 1.522}, "mean_of_all_stacks": {"electron_barrier_ev": 1.482, "hole_barrier_ev": 4.395, "percent_with_a_gap": 100.0}, "partly_crystallised": false, "strongest_bragg_peak_of_the_cations": 0.183, "closest_pair_across_without_hydrogen": {"atoms": "Te–O", "angstrom": 3.07}, "hydrogens_on_no_anion": 0, "oxygens_with_two_or_more_hydrogens": 0, "quench_ps": 14.4, "structure_from_learned_potential": {"lattice_angstrom": [[12.271, 0.0, 0.0], [-6.135, 10.627, 0.0], [0.0, 0.0, 26.747]], "sites_fractional": [["Mo", 0.1486, 0.6394, 0.0681], ["Te", 0.8143, 0.3042, 0.0009], ["Te", 0.8167, 0.3074, 0.1344], ["Mo", 0.3146, 0.9714, 0.0683], ["Te", 0.9825, 0.6396, 0.0005], ["Te", 0.9822, 0.6386, 0.1352], ["Mo", 0.1489, 0.1391, 0.0685], ["Te", 0.8155, 0.8057, 0.0005], ["Te", 0.8152, 0.8043, 0.1353], ["Mo", 0.3164, 0.4723, 0.0681], ["Te", 0.9817, 0.1374, 0.0013], ["Te", 0.982, 0.1395, 0.1355], ["Mo", 0.4796, 0.8029, 0.0678], ["Te", 0.1495, 0.4731, 0.0015], ["Te", 0.1488, 0.472, 0.135], ["Mo", 0.4815, 0.3048, 0.0681], ["Te", 0.149, 0.9728, 0.001], ["Te", 0.1484, 0.972, 0.1354], ["Mo", 0.6486, 0.6389, 0.0677], ["Te", 0.3148, 0.3046, 0.0009], ["Te", 0.3158, 0.306, 0.1355], ["Mo", 0.8163, 0.9714, 0.0686], ["Te", 0.4821, 0.6383, 0.0004], ["Te", 0.482, 0.6382, 0.1353], ["Mo", 0.6481, 0.1387, 0.0685], ["Te", 0.3144, 0.8051, 0.0003], ["Te", 0.3152, 0.805, 0.1355], ["Mo", 0.8162, 0.473, 0.0674], ["Te", 0.4803, 0.1368, 0.0014], ["Te", 0.4813, 0.1383, 0.1354], ["Mo", 0.9821, 0.8056, 0.068], ["Te", 0.6482, 0.4713, 0.0002], ["Te", 0.6492, 0.4723, 0.1345], ["Mo", 0.982, 0.3053, 0.068], ["Te", 0.6487, 0.9706, 0.0025], ["Te", 0.6472, 0.9695, 0.1345], ["Al", 0.4776, 0.5253, 0.508], ["O", 0.5537, 0.6746, 0.7345], ["O", 0.3742, 0.1228, 0.8651], ["O", 0.6681, 0.1461, 0.2248], ["O", 0.5783, 0.3869, 0.5959], ["Al", 0.9071, 0.0127, 0.5033], ["O", 0.6969, 0.5102, 0.3485], ["O", 0.4281, 0.5155, 0.2887], ["Al", 0.5607, 0.8773, 0.596], ["Al", 0.1017, 0.7979, 0.7517], ["O", 0.0061, 0.0508, 0.7324], ["O", 0.6836, 0.1669, 0.7205], ["O", 0.3774, 0.0415, 0.7466], ["O", 0.7976, 0.7323, 0.4196], ["O", 0.3349, 0.8993, 0.8206], ["Al", 0.3213, 0.3822, 0.3221], ["Al", 0.3048, 0.9998, 0.4448], ["Al", 0.2081, 0.6488, 0.3057], ["O", 0.141, 0.9281, 0.7904], ["O", 0.9771, 0.7152, 0.3635], ["O", 0.5003, 0.1637, 0.6496], ["O", 0.917, 0.2371, 0.6945], ["O", 0.8272, 0.3676, 0.7692], ["O", 0.5412, 0.4006, 0.8485], ["Al", 0.1477, 0.1252, 0.461], ["Al", 0.4578, 0.0331, 0.6078], ["Al", 0.59, 0.1025, 0.2811], ["Al", 0.4342, 0.6217, 0.3324], ["O", 0.5348, 0.6516, 0.461], ["Al", 0.9792, 0.2927, 0.4722], ["Al", 0.2562, 0.3351, 0.5412], ["O", 0.5586, 0.9781, 0.6441], ["Al", 0.4603, 0.9456, 0.4964], ["O", 0.53, 0.3306, 0.7103], ["O", 0.5124, 0.894, 0.7436], ["O", 0.9422, 0.9881, 0.5624], ["O", 0.3001, 0.2738, 0.5974], ["O", 0.6242, 0.2709, 0.3899], ["Al", 0.0714, 0.1267, 0.3486], ["Al", 0.7861, 0.3405, 0.4059], ["Al", 0.9463, 0.5027, 0.4765], ["O", 0.0925, 0.8314, 0.5352], ["O", 0.6929, 0.1116, 0.4145], ["O", 0.6491, 0.5807, 0.5148], ["Al", 0.7185, 0.0005, 0.4501], ["O", 0.3018, 0.8881, 0.622], ["O", 0.0923, 0.3674, 0.4188], ["Al", 0.3715, 0.8946, 0.7572], ["O", 0.9356, 0.1806, 0.8061], ["Al", 0.0285, 0.1994, 0.7058], ["Al", 0.6309, 0.0861, 0.8845], ["O", 0.2422, 0.6147, 0.6512], ["Al", 0.2563, 0.286, 0.6617], ["O", 0.1729, 0.8825, 0.4109], ["O", 0.2358, 0.4498, 0.5798], ["O", 0.9648, 0.6568, 0.7753], ["O", 0.4254, 0.314, 0.3425], ["Al", 0.9676, 0.5082, 0.7756], ["O", 0.5113, 0.9664, 0.5577], ["O", 0.1843, 0.303, 0.7257], ["Al", 0.4176, 0.1666, 0.7036], ["Al", 0.5012, 0.877, 0.3329], ["Al", 0.8761, 0.9033, 0.4083], ["Al", 0.4, 0.5331, 0.7291], ["O", 0.4228, 0.7302, 0.5998], ["O", 0.2934, 0.8823, 0.4951], ["O", 0.4157, 0.4253, 0.7697], ["O", 0.3265, 0.6728, 0.8517], ["O", 0.6593, 0.6002, 0.6508], ["Al", 0.102, 0.6837, 0.3861], ["O", 0.8619, 0.301, 0.3581], ["Al", 0.2761, 0.7317, 0.6068], ["O", 0.3165, 0.6594, 0.4327], ["O", 0.5107, 0.9343, 0.8963], ["O", 0.9935, 0.9957, 0.4552], ["O", 0.405, 0.3534, 0.5155], ["O", 0.1608, 0.4035, 0.3097], ["O", 0.4478, 0.9365, 0.3824], ["Al", 0.2968, 0.1575, 0.3503], ["Al", 0.6852, 0.2254, 0.7801], ["O", 0.7888, 0.9791, 0.3948], ["Al", 0.5407, 0.1043, 0.4054], ["O", 0.987, 0.9534, 0.357], ["Al", 0.0425, 0.0433, 0.6151], ["O", 0.7768, 0.0796, 0.8938], ["O", 0.2006, 0.3805, 0.8254], ["Al", 0.9622, 0.7027, 0.5707], ["O", 0.5529, 0.8902, 0.4663], ["Al", 0.2342, 0.5427, 0.8159], ["Al", 0.1517, 0.0443, 0.7392], ["Al", 0.6364, 0.0163, 0.7006], ["O", 0.6261, 0.221, 0.8976], ["Al", 0.3264, 0.9454, 0.341], ["O", 0.2987, 0.4793, 0.4919], ["O", 0.7724, 0.379, 0.6618], ["O", 0.7136, 0.8994, 0.8093], ["O", 0.1249, 0.2214, 0.5048], ["O", 0.2152, 0.9975, 0.322], ["Al", 0.7975, 0.1186, 0.3607], ["Al", 0.3838, 0.8284, 0.8645], ["O", 0.026, 0.5022, 0.7172], ["Al", 0.5241, 0.2472, 0.8623], ["O", 0.2224, 0.7597, 0.736], ["O", 0.6619, 0.0335, 0.3187], ["O", 0.5726, 0.266, 0.7968], ["Al", 0.641, 0.5658, 0.5857], ["O", 0.7267, 0.9373, 0.7103], ["O", 0.3764, 0.7184, 0.307], ["Al", 0.8488, 0.3288, 0.7017], ["Al", 0.8204, 0.6116, 0.386], ["O", 0.4884, 0.5608, 0.5749], ["Al", 0.1861, 0.6036, 0.7101], ["Al", 0.0324, 0.3207, 0.8357], ["O", 0.341, 0.4887, 0.376], ["O", 0.0871, 0.6397, 0.4498], ["Al", 0.6739, 0.6392, 0.7112], ["Al", 0.6189, 0.3363, 0.6534], ["O", 0.866, 0.1241, 0.4838], ["O", 0.8209, 0.726, 0.8443], ["O", 0.9858, 0.2992, 0.8976], ["O", 0.2867, 0.5731, 0.752], ["Al", 0.1501, 0.8733, 0.6405], ["Al", 0.142, 0.7339, 0.5042], ["O", 0.207, 0.2144, 0.3108], ["O", 0.9562, 0.5951, 0.5276], ["O", 0.8165, 0.7716, 0.7359], ["O", 0.4747, 0.0764, 0.4653], ["O", 0.3815, 0.0925, 0.385], ["O", 0.9107, 0.9194, 0.6489], ["O", 0.1125, 0.8984, 0.7011], ["O", 0.8619, 0.3359, 0.4609], ["O", 0.4401, 0.9731, 0.2919], ["Al", 0.5842, 0.3545, 0.345], ["O", 0.1539, 0.9963, 0.6033], ["O", 0.8449, 0.505, 0.4231], ["Al", 0.0336, 0.3698, 0.3552], ["Al", 0.3712, 0.5634, 0.6149], ["Al", 0.2287, 0.9875, 0.5441], ["O", 0.0497, 0.4312, 0.5091], ["O", 0.2092, 0.7801, 0.3364], ["Al", 0.431, 0.2726, 0.5674], ["O", 0.1883, 0.1591, 0.3985], ["O", 0.2137, 0.6696, 0.5466], ["O", 0.0494, 0.7196, 0.6249], ["O", 0.595, 0.2545, 0.2928], ["Al", 0.7903, 0.0583, 0.8262], ["Al", 0.2962, 0.0386, 0.8134], ["Al", 0.6975, 0.71, 0.473], ["Al", 0.2548, 0.4967, 0.427], ["Al", 0.865, 0.9221, 0.7104], ["O", 0.673, 0.1056, 0.8186], ["O", 0.9658, 0.1813, 0.3468], ["O", 0.0658, 0.4825, 0.8179], ["Al", 0.5522, 0.3965, 0.775], ["O", 0.6859, 0.8574, 0.5891], ["O", 0.0888, 0.1851, 0.6453], ["Al", 0.0845, 0.8822, 0.3575], ["O", 0.5387, 0.7658, 0.3683], ["Al", 0.4788, 0.7444, 0.4312], ["O", 0.7632, 0.8778, 0.4825], ["Al", 0.1991, 0.5223, 0.5311], ["Al", 0.2576, 0.3044, 0.7833], ["O", 0.2714, 0.1568, 0.6916], ["O", 0.24, 0.0686, 0.4871], ["Al", 0.8181, 0.8489, 0.5947], ["Al", 0.8282, 0.6758, 0.7861], ["O", 0.1456, 0.6061, 0.2465], ["Al", 0.6176, 0.8338, 0.7581], ["O", 0.2478, 0.158, 0.7885], ["O", 0.0957, 0.5473, 0.3538], ["O", 0.3899, 0.1061, 0.5647], ["O", 0.6871, 0.5458, 0.7606], ["O", 0.8218, 0.7119, 0.5781], ["O", 0.3635, 0.4685, 0.6683], ["H", 0.6333, 0.3023, 0.2627], ["H", 0.1343, 0.3783, 0.2757], ["H", 0.2045, 0.6529, 0.2205], ["H", 0.7337, 0.1256, 0.2213], ["H", 0.8522, 0.1596, 0.9039], ["H", 0.7891, 0.7839, 0.8457], ["H", 0.0202, 0.3674, 0.9212], ["H", 0.525, 0.4568, 0.8683]]}, "structure_after_r2scan": {"lattice_angstrom": [[12.271, 0.0, 0.0], [-6.135, 10.627, 0.0], [0.0, 0.0, 26.747]], "sites_fractional": [["Mo", 0.1503, 0.6172, 0.0666], ["Te", 0.8171, 0.2808, 0.9998], ["Te", 0.8208, 0.2841, 0.133], ["Mo", 0.3186, 0.9472, 0.0667], ["Te", 0.985, 0.6152, 0.9981], ["Te", 0.9842, 0.6146, 0.1344], ["Mo", 0.1519, 0.117, 0.0666], ["Te", 0.8185, 0.7816, 0.9988], ["Te", 0.8186, 0.7803, 0.1345], ["Mo", 0.3231, 0.4484, 0.0665], ["Te", 0.9852, 0.1133, 0.9988], ["Te", 0.9859, 0.1154, 0.1346], ["Mo", 0.4811, 0.7763, 0.0665], ["Te", 0.1539, 0.4497, 0.0013], ["Te", 0.1526, 0.4474, 0.1324], ["Mo", 0.4822, 0.2786, 0.0664], ["Te", 0.1511, 0.9481, 0.9998], ["Te", 0.1506, 0.9476, 0.1332], ["Mo", 0.6511, 0.617, 0.0665], ["Te", 0.3185, 0.2809, 0.9985], ["Te", 0.3189, 0.2813, 0.1345], ["Mo", 0.8224, 0.9477, 0.0671], ["Te", 0.4857, 0.6145, 0.9983], ["Te", 0.4851, 0.614, 0.1349], ["Mo", 0.65, 0.1162, 0.0672], ["Te", 0.3171, 0.7811, 0.9987], ["Te", 0.3176, 0.7808, 0.1341], ["Mo", 0.821, 0.45, 0.0659], ["Te", 0.4827, 0.1127, 0.9995], ["Te", 0.4829, 0.1141, 0.1343], ["Mo", 0.9828, 0.7787, 0.0663], ["Te", 0.6507, 0.4481, 0.9997], ["Te", 0.6515, 0.4476, 0.1327], ["Mo", 0.9838, 0.2784, 0.0661], ["Te", 0.6521, 0.9462, 0.0018], ["Te", 0.6511, 0.946, 0.1324], ["Al", 0.4759, 0.5308, 0.5087], ["O", 0.5552, 0.68, 0.734], ["O", 0.3771, 0.1299, 0.8653], ["O", 0.6636, 0.1435, 0.2249], ["O", 0.5765, 0.3916, 0.5958], ["Al", 0.9079, 0.0211, 0.5039], ["O", 0.6958, 0.5146, 0.3482], ["O", 0.4222, 0.5213, 0.2887], ["Al", 0.5598, 0.8838, 0.596], ["Al", 0.1037, 0.8034, 0.7521], ["O", 0.0074, 0.0558, 0.7331], ["O", 0.683, 0.1706, 0.7205], ["O", 0.3794, 0.0477, 0.7471], ["O", 0.7948, 0.7379, 0.4204], ["O", 0.3367, 0.9056, 0.8218], ["Al", 0.3149, 0.3859, 0.3208], ["Al", 0.3042, 0.0044, 0.4447], ["Al", 0.207, 0.6553, 0.3067], ["O", 0.1431, 0.9336, 0.7907], ["O", 0.9744, 0.7204, 0.3639], ["O", 0.5001, 0.1694, 0.6498], ["O", 0.9177, 0.2431, 0.6938], ["O", 0.8277, 0.3715, 0.7678], ["O", 0.5415, 0.4063, 0.8483], ["Al", 0.147, 0.1298, 0.4614], ["Al", 0.4568, 0.0392, 0.6081], ["Al", 0.5879, 0.1055, 0.281], ["Al", 0.4314, 0.6262, 0.3335], ["O", 0.5333, 0.6583, 0.4625], ["Al", 0.974, 0.299, 0.4716], ["Al", 0.2547, 0.3398, 0.5422], ["O", 0.5549, 0.9813, 0.645], ["Al", 0.4597, 0.9523, 0.497], ["O", 0.5304, 0.3366, 0.7105], ["O", 0.5138, 0.8988, 0.7445], ["O", 0.9415, 0.9959, 0.5632], ["O", 0.2994, 0.279, 0.5982], ["O", 0.622, 0.2756, 0.3892], ["Al", 0.0695, 0.1313, 0.3491], ["Al", 0.7839, 0.348, 0.4052], ["Al", 0.9427, 0.5083, 0.4767], ["O", 0.0908, 0.8359, 0.5353], ["O", 0.6906, 0.1155, 0.4151], ["O", 0.6476, 0.5858, 0.5155], ["Al", 0.7163, 0.0047, 0.4509], ["O", 0.3002, 0.8933, 0.6213], ["O", 0.0892, 0.3719, 0.4192], ["Al", 0.3742, 0.9016, 0.7586], ["O", 0.9377, 0.1868, 0.804], ["Al", 0.0284, 0.2054, 0.7076], ["Al", 0.6359, 0.0928, 0.8846], ["O", 0.2495, 0.6236, 0.652], ["Al", 0.2559, 0.2911, 0.6627], ["O", 0.1732, 0.8863, 0.4103], ["O", 0.2334, 0.4545, 0.5804], ["O", 0.9665, 0.6621, 0.775], ["O", 0.424, 0.3189, 0.3412], ["Al", 0.9691, 0.5124, 0.7745], ["O", 0.5133, 0.9762, 0.558], ["O", 0.1853, 0.3079, 0.7268], ["Al", 0.4184, 0.1725, 0.7041], ["Al", 0.4996, 0.8828, 0.334], ["Al", 0.8746, 0.9085, 0.4084], ["Al", 0.4012, 0.5388, 0.7293], ["O", 0.422, 0.7368, 0.5972], ["O", 0.2925, 0.887, 0.4958], ["O", 0.4173, 0.4312, 0.7696], ["O", 0.3264, 0.6794, 0.8519], ["O", 0.6593, 0.6024, 0.6512], ["Al", 0.0997, 0.6894, 0.3865], ["O", 0.8599, 0.3066, 0.3585], ["Al", 0.2757, 0.7372, 0.6066], ["O", 0.3136, 0.6629, 0.4333], ["O", 0.5145, 0.9421, 0.8964], ["O", 0.9917, 0.0011, 0.4554], ["O", 0.4037, 0.3591, 0.5161], ["O", 0.1548, 0.4003, 0.3102], ["O", 0.4435, 0.9393, 0.3838], ["Al", 0.2957, 0.1632, 0.35], ["Al", 0.6859, 0.2298, 0.7806], ["O", 0.7851, 0.9816, 0.3956], ["Al", 0.5395, 0.1093, 0.4055], ["O", 0.9853, 0.9582, 0.3573], ["Al", 0.0431, 0.0509, 0.6155], ["O", 0.7809, 0.0849, 0.8928], ["O", 0.203, 0.3866, 0.8258], ["Al", 0.9603, 0.7076, 0.571], ["O", 0.5508, 0.895, 0.4672], ["Al", 0.2352, 0.5482, 0.8168], ["Al", 0.1531, 0.0496, 0.7398], ["Al", 0.6354, 0.0192, 0.7009], ["O", 0.6334, 0.2299, 0.8954], ["Al", 0.3235, 0.9498, 0.3418], ["O", 0.2956, 0.483, 0.4923], ["O", 0.7701, 0.3819, 0.6611], ["O", 0.718, 0.9046, 0.8088], ["O", 0.1249, 0.2231, 0.5064], ["O", 0.2134, 0.0027, 0.3223], ["Al", 0.7949, 0.1224, 0.3616], ["Al", 0.3858, 0.8347, 0.8662], ["O", 0.033, 0.5143, 0.7171], ["Al", 0.527, 0.2541, 0.8625], ["O", 0.2267, 0.7682, 0.7365], ["O", 0.6584, 0.0369, 0.3202], ["O", 0.5744, 0.2721, 0.7965], ["Al", 0.6383, 0.5701, 0.5861], ["O", 0.7271, 0.9419, 0.7102], ["O", 0.3742, 0.7245, 0.3087], ["Al", 0.8393, 0.3246, 0.701], ["Al", 0.8175, 0.6176, 0.3861], ["O", 0.4861, 0.5658, 0.5756], ["Al", 0.1918, 0.6129, 0.7109], ["Al", 0.0343, 0.3254, 0.8351], ["O", 0.3387, 0.4915, 0.3767], ["O", 0.084, 0.645, 0.4501], ["Al", 0.6757, 0.644, 0.7114], ["Al", 0.6175, 0.3427, 0.6533], ["O", 0.865, 0.1309, 0.4837], ["O", 0.829, 0.7297, 0.845], ["O", 0.9877, 0.2997, 0.8966], ["O", 0.2896, 0.5797, 0.7528], ["Al", 0.1488, 0.8789, 0.6405], ["Al", 0.1401, 0.7383, 0.5046], ["O", 0.2042, 0.2173, 0.3114], ["O", 0.9527, 0.5993, 0.5281], ["O", 0.8181, 0.7768, 0.7359], ["O", 0.4732, 0.0818, 0.4653], ["O", 0.38, 0.0976, 0.385], ["O", 0.9119, 0.9259, 0.6494], ["O", 0.114, 0.904, 0.7015], ["O", 0.8572, 0.3418, 0.4608], ["O", 0.438, 0.9778, 0.2935], ["Al", 0.5826, 0.3589, 0.3434], ["O", 0.1525, 0.0014, 0.6031], ["O", 0.8419, 0.5116, 0.4234], ["Al", 0.0306, 0.3731, 0.3552], ["Al", 0.3684, 0.5695, 0.6154], ["Al", 0.2275, 0.9919, 0.5441], ["O", 0.046, 0.4358, 0.509], ["O", 0.2043, 0.7848, 0.3353], ["Al", 0.4292, 0.2772, 0.5677], ["O", 0.1872, 0.1638, 0.399], ["O", 0.2098, 0.6725, 0.5471], ["O", 0.0487, 0.7254, 0.6248], ["O", 0.5961, 0.2598, 0.2918], ["Al", 0.7938, 0.0635, 0.8256], ["Al", 0.2975, 0.0442, 0.8144], ["Al", 0.6964, 0.7167, 0.4744], ["Al", 0.2521, 0.5001, 0.4274], ["Al", 0.8664, 0.9277, 0.7109], ["O", 0.6751, 0.1091, 0.818], ["O", 0.9628, 0.1845, 0.3497], ["O", 0.0661, 0.4861, 0.8174], ["Al", 0.5536, 0.4025, 0.7755], ["O", 0.6855, 0.8642, 0.5917], ["O", 0.0887, 0.1912, 0.6466], ["Al", 0.0827, 0.887, 0.3574], ["O", 0.5359, 0.7698, 0.3694], ["Al", 0.4758, 0.7492, 0.432], ["O", 0.7623, 0.8844, 0.4844], ["Al", 0.1952, 0.5252, 0.5314], ["Al", 0.2595, 0.3102, 0.7842], ["O", 0.2722, 0.1622, 0.6921], ["O", 0.2382, 0.0715, 0.4869], ["Al", 0.8184, 0.8564, 0.5952], ["Al", 0.8305, 0.6813, 0.786], ["O", 0.1437, 0.5874, 0.2499], ["Al", 0.6191, 0.8385, 0.7585], ["O", 0.2494, 0.1637, 0.7889], ["O", 0.0947, 0.5529, 0.3545], ["O", 0.3882, 0.1113, 0.565], ["O", 0.6887, 0.5517, 0.7612], ["O", 0.8212, 0.7192, 0.5783], ["O", 0.3625, 0.4736, 0.6687], ["H", 0.6305, 0.3048, 0.2608], ["H", 0.1472, 0.4295, 0.2773], ["H", 0.1955, 0.621, 0.2207], ["H", 0.7049, 0.0979, 0.2151], ["H", 0.8575, 0.1639, 0.9035], ["H", 0.7929, 0.7823, 0.8511], ["H", 0.0292, 0.3619, 0.9223], ["H", 0.5261, 0.4621, 0.8684]]}, "definitions": "The barrier for holes is the channel's valence edge less the insulator's, and that for electrons is the insulator's conduction edge less the channel's. By our own rule, the glass's valence edge passes over one filled level for every 20 anions, which in oxides usually puts it 0.2 to 0.7 eV under the highest, and with nitrogen can put it further. Its conduction edge passes over up to as many empty levels that are spread over fewer than ten atoms.", "run_times": ["r²SCAN and HSE06 on the channel in our DFT code, 2 runs (3 to 12 atoms): 17 to 235 s each on 16 vCPUs (AMD EPYC, Intel Xeon).", "melt, quench and vibrations of the glass with PET-MAD, 6 runs (125 atoms): 1,840 to 2,189 s each on 4 vCPUs (Intel Xeon).", "r²SCAN relaxation of the glass in our DFT code, 6 runs (125 atoms): 111 to 282 s each on 16 vCPUs (AMD EPYC, Intel Xeon).", "levels of the glass in our DFT code, once with HSE06 and twice with dielectric-dependent PBE0, 6 runs (125 atoms): 141 to 354 s each on 16 vCPUs (AMD EPYC, Intel Xeon).", "melt and quench of the film with PET-MAD, 16 runs (182 atoms): 1,233 to 3,356 s each on 4 vCPUs (AMD EPYC, Intel Xeon).", "relaxation of the sheet on the film with PET-MAD and D3, 16 runs (218 atoms): 474 to 2,019 s each on 4 vCPUs (AMD EPYC, Intel Xeon).", "r²SCAN+rVV10 relaxation of the stack in our DFT code, 16 runs (218 atoms): 85 to 176 s each on 16 vCPUs (AMD EPYC, Intel Xeon)."]}